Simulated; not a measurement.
{"material": "amorphous SiO₂/largely crystalline HfO₂ with an oxide layer of 75% Li and 25% W", "family": "dipole layers between amorphous silica and largely crystalline hafnia", "design": {"dopant": "Li", "codopant": "W", "share": 25}, "added_cations_1e14_per_cm2": {"Li": 5.44, "W": 1.81}, "method": "Learned potentials made this structure. NEP89 quenched the two films, and PET-MAD relaxed them, and then, with every mass set to 25 u, melted the middle of the stack at 5000 K, held it at 3200 K for 4.5 ps, cooled it to 1400 K in 9 ps and then to 100 K, and relaxed it. r²SCAN at 500 eV (PAW, Γ point, dipole correction) then relaxed it for up to 12 steps, towards 0.12 eV/Å. Atoms tagged 0 stayed where the potentials put them, and those tagged 2 moved as one body. The undoped stacks' and crystalline oxides' values were calculated beforehand in the DFT code, with the same PAW files. A threshold shift is the vacuum step of a blank, which is the same stack with a layer of HfO₂, less this stack's.", "check_against_measurements": "This method missed its check: for six elements, differences between mean shifts were 0.32 V off, where 0.25 was allowed and predicting no change gives 0.44. That supports a large change's direction, and not its size. The other quantities are unchecked. No measured shift was compared for Li. No measured shift was compared for W.", "limits": "There is no silicon channel, gate metal or fixed charge, and the layer was put at the interface by hand. The potentials have no explicit long-range electrostatics. PET-MAD's energies favour large dipoles more than r²SCAN's do, so it probably exaggerates differences between layers. The slab's free faces can set its gap. The melt's height is fixed by an assumed volume for each oxide, which the added thickness mostly repeats.", "note": "This is one small glass. Its step scatters from glass to glass by 0.6 to 1.2 V, depending on the layer, so only the mean of many is a prediction. A state's shares are as the DFT code divides it among the atoms, and another division would give other shares.", "zero_of_the_shifts": "The blank only adds HfO₂ to HfO₂, which should shift nothing, yet its vacuum step lies 0.26 ± 0.05 V from that of the stack with no layer, for an unknown cause. So the zero of these shifts is unsure by about that much, and those from the blank were mostly more negative than the measured ones.", "threshold_shift_of_all_cells_V": {"mean": -0.741, "standard_error": 0.079, "cells": 127, "mean_from_the_stack_with_no_layer": -0.474}, "r2SCAN": {"vacuum_step_hafnia_less_silica_eV": -0.352, "slab_gap_eV": 3.003, "highest_filled_state_shares": {"O": 0.94, "Si": 0.0, "Hf": 0.04, "Li": 0.01, "W": 0.0}, "lowest_empty_state_shares": {"O": 0.38, "Si": 0.0, "Hf": 0.06, "Li": 0.01, "W": 0.55}, "threshold_shift_V": -1.27, "largest_force_left_eV_per_angstrom": 0.064, "dopants": {"Li": {"effective_coordination_number": 3.37, "oxygen_bond_angstrom": 1.968, "share_of_its_oxygens_on_Si": 0.47, "share_of_its_oxygens_on_Hf": 0.65}, "W": {"effective_coordination_number": 4.58, "oxygen_bond_angstrom": 1.857, "share_of_its_oxygens_on_Si": 0.0, "share_of_its_oxygens_on_Hf": 0.9}}, "Si_O_Si_bridges": 42, "oxygens_on_one_Si": 11, "O_O_bonds": 0}, "structure_from_the_learned_potentials": {"cell_angstrom": [10.5, 10.5, 28.0], "elements": "O Si O Si O O O Si Si Si Si O O O O O O O Si O O O O O O O O Si Si O O O Si Si Si Si O O O O O Si O Si Si O O Si O O O Si Si Si O O Si O O O O O O O O O O Si Si O O Si O O O O Hf O Hf O Hf O O O O O O O Hf O O O O Hf O Hf Hf Hf Hf Hf O O O O O O O O Hf Hf O O O O O O O O Hf Hf O O Hf O Hf O O Hf O Hf O Hf O O Hf O Hf O Hf Hf O Hf O O O O Li W O O O Li W O Li Li O O Li O Li", "tags": "11100011011101111000110011011101001011001111000111100000000100000100000112211211111112122112122122112222121111211122211212222222211211212212112211111111111111111", "positions_angstrom": [[0.25, 7.724, 16.992], [3.138, 2.242, 12.2], [6.109, 2.945, 8.987], [8.991, 2.382, 6.331], [5.299, 9.043, 7.23], [9.316, 6.219, 5.245], [10.224, 0.514, 14.09], [8.235, 0.838, 11.675], [4.609, 7.704, 7.813], [2.298, 5.094, 11.299], [5.896, 4.236, 9.909], [1.645, 10.292, 10.041], [9.418, 9.768, 7.592], [2.104, 9.793, 14.638], [7.063, 5.386, 9.691], [1.973, 1.374, 12.927], [4.472, 4.956, 9.549], [3.86, 3.095, 8.118], [1.38, 1.75, 6.69], [6.755, 5.609, 5.238], [2.919, 3.894, 12.196], [4.58, 7.723, 9.462], [10.026, 8.776, 5.244], [5.055, 3.831, 5.979], [6.136, 3.808, 11.426], [7.884, 1.661, 10.314], [8.08, 2.36, 7.685], [4.341, 7.468, 11.073], [9.812, 5.461, 11.407], [8.642, 5.433, 12.39], [10.437, 7.407, 7.443], [7.989, 1.891, 12.926], [5.292, 5.45, 5.911], [2.692, 6.386, 6.262], [2.642, 0.874, 9.407], [8.342, 5.941, 8.871], [4.458, 8.78, 12.033], [9.64, 5.582, 9.817], [0.071, 2.704, 6.603], [8.96, 0.892, 5.626], [2.009, 4.497, 9.799], [1.174, 0.043, 13.573], [0.793, 5.337, 11.887], [0.381, 9.794, 10.9], [9.948, 10.167, 6.094], [8.339, 5.241, 7.43], [8.464, 3.611, 5.412], [7.203, 1.764, 8.882], [7.258, 10.103, 11.993], [9.754, 0.385, 11.27], [4.55, 2.011, 12.995], [4.161, 2.634, 6.596], [5.199, 0.071, 7.745], [8.218, 5.172, 5.811], [0.951, 0.298, 6.092], [2.693, 2.35, 5.924], [10.4, 7.28, 5.812], [2.547, 5.174, 7.355], [3.906, 0.121, 8.723], [10.234, 8.627, 9.93], [8.208, 7.57, 8.712], [5.4, 6.366, 7.278], [3.919, 6.022, 5.228], [6.625, 0.3, 8.453], [1.715, 1.569, 8.253], [3.17, 1.836, 10.61], [4.995, 1.237, 6.619], [9.597, 8.398, 8.442], [3.162, 4.442, 8.683], [3.12, 7.67, 7.156], [1.366, 6.71, 5.41], [5.356, 6.397, 13.509], [2.918, 6.602, 11.262], [1.836, 9.724, 22.768], [1.837, 6.226, 22.772], [7.82, 3.992, 17.73], [3.976, 4.386, 18.678], [1.835, 2.724, 22.768], [6.078, 9.361, 13.458], [0.124, 2.926, 19.029], [9.554, 8.121, 18.538], [5.452, 6.191, 19.125], [2.375, 4.311, 17.263], [3.989, 6.864, 14.154], [0.293, 6.179, 19.096], [4.242, 4.476, 20.759], [7.518, 10.226, 14.904], [9.491, 4.482, 20.757], [2.987, 7.975, 22.344], [8.04, 8.904, 17.602], [5.076, 0.963, 17.163], [9.495, 7.974, 20.759], [2.991, 9.812, 18.972], [2.984, 0.974, 22.341], [6.762, 0.977, 20.955], [1.598, 6.311, 17.471], [0.401, 9.724, 21.239], [5.652, 6.226, 21.243], [4.189, 7.949, 18.618], [6.68, 6.069, 17.453], [9.488, 0.981, 20.756], [1.516, 4.476, 20.954], [9.528, 9.728, 22.707], [9.526, 2.729, 22.708], [0.051, 6.15, 14.392], [9.529, 6.226, 22.714], [5.634, 7.8, 17.103], [5.914, 4.921, 13.866], [6.233, 3.052, 13.306], [9.402, 4.623, 18.728], [6.766, 4.477, 20.953], [8.247, 6.343, 18.664], [10.391, 4.88, 16.85], [5.396, 9.83, 19.003], [4.238, 0.976, 20.758], [7.088, 6.226, 22.771], [4.278, 9.727, 22.716], [10.328, 1.87, 16.423], [6.58, 9.872, 16.695], [8.233, 0.976, 22.34], [7.929, 6.05, 15.756], [4.278, 6.224, 22.712], [8.238, 7.975, 22.343], [1.521, 7.975, 20.952], [2.984, 4.474, 22.342], [7.085, 2.728, 22.77], [6.768, 7.974, 20.954], [5.648, 2.727, 21.242], [7.087, 9.725, 22.769], [1.338, 2.526, 17.468], [6.537, 7.517, 13.778], [5.649, 9.725, 21.243], [7.773, 1.104, 17.147], [0.007, 9.719, 19.145], [0.399, 2.726, 21.239], [5.376, 6.422, 11.802], [8.236, 4.476, 22.342], [1.513, 0.975, 20.952], [8.785, 1.44, 15.118], [0.401, 6.227, 21.243], [5.436, 2.672, 19.077], [6.438, 2.639, 17.216], [4.243, 7.982, 20.761], [4.275, 2.726, 22.711], [2.603, 0.972, 17.146], [2.987, 6.202, 18.938], [2.829, 8.27, 13.412], [9.442, 5.188, 15.275], [5.308, 4.506, 17.128], [9.23, 3.552, 14.62], [5.059, 9.629, 15.168], [9.349, 0.734, 18.801], [3.888, 0.815, 18.654], [6.756, 2.539, 15.211], [4.248, 7.912, 15.651], [6.994, 5.563, 11.718], [2.966, 2.478, 19.006], [2.909, 7.822, 17.028], [1.483, 9.105, 16.352], [0.994, 9.382, 12.353], [3.528, 0.213, 15.493]]}, "structure_after_r2SCAN": {"cell_angstrom": [10.5, 10.5, 28.0], "elements": "O Si O Si O O O Si Si Si Si O O O O O O O Si O O O O O O O O Si Si O O O Si Si Si Si O O O O O Si O Si Si O O Si O O O Si Si Si O O Si O O O O O O O O O O Si Si O O Si O O O O Hf O Hf O Hf O O O O O O O Hf O O O O Hf O Hf Hf Hf Hf Hf O O O O O O O O Hf Hf O O O O O O O O Hf Hf O O Hf O Hf O O Hf O Hf O Hf O O Hf O Hf O Hf Hf O Hf O O O O Li W O O O Li W O Li Li O O Li O Li", "tags": "11100011011101111000110011011101001011001111000111100000000100000100000112211211111112122112122122112222121111211122211212222222211211212212112211111111111111111", "positions_angstrom": [[0.2, 7.717, 16.723], [3.11, 2.22, 12.17], [6.101, 2.961, 8.94], [8.991, 2.382, 6.331], [5.299, 9.043, 7.23], [9.316, 6.219, 5.245], [10.164, 0.457, 13.953], [8.22, 0.805, 11.587], [4.609, 7.704, 7.813], [2.269, 5.053, 11.282], [5.893, 4.253, 9.863], [1.64, 10.264, 9.997], [9.418, 9.768, 7.592], [2.079, 9.793, 14.558], [7.047, 5.41, 9.67], [1.919, 1.378, 12.877], [4.47, 4.973, 9.518], [3.86, 3.095, 8.118], [1.38, 1.75, 6.69], [6.755, 5.609, 5.238], [2.922, 3.87, 12.179], [4.544, 7.719, 9.442], [10.026, 8.776, 5.244], [5.055, 3.831, 5.979], [6.135, 3.804, 11.366], [7.905, 1.701, 10.268], [8.08, 2.36, 7.685], [4.269, 7.446, 11.037], [9.79, 5.449, 11.405], [8.621, 5.483, 12.393], [10.437, 7.407, 7.443], [7.951, 1.851, 12.828], [5.292, 5.45, 5.911], [2.692, 6.386, 6.262], [2.635, 0.86, 9.394], [8.342, 5.941, 8.871], [4.391, 8.765, 11.972], [9.625, 5.569, 9.82], [0.071, 2.704, 6.603], [8.96, 0.892, 5.626], [2.004, 4.447, 9.784], [1.139, 0.027, 13.505], [0.756, 5.208, 11.858], [0.38, 9.771, 10.857], [9.948, 10.167, 6.094], [8.339, 5.241, 7.43], [8.464, 3.611, 5.412], [7.189, 1.774, 8.862], [7.229, 10.07, 11.828], [9.744, 0.36, 11.186], [4.523, 1.951, 12.943], [4.161, 2.634, 6.596], [5.199, 0.071, 7.745], [8.218, 5.172, 5.811], [0.951, 0.298, 6.092], [2.693, 2.35, 5.924], [10.4, 7.28, 5.812], [2.547, 5.174, 7.355], [3.906, 0.121, 8.723], [10.252, 8.586, 9.912], [8.208, 7.57, 8.712], [5.4, 6.366, 7.278], [3.919, 6.022, 5.228], [6.625, 0.3, 8.453], [1.715, 1.569, 8.253], [3.156, 1.826, 10.585], [4.995, 1.237, 6.619], [9.597, 8.398, 8.442], [3.162, 4.442, 8.683], [3.12, 7.67, 7.156], [1.366, 6.71, 5.41], [5.255, 6.359, 13.441], [2.842, 6.577, 11.202], [1.805, 9.74, 22.497], [1.806, 6.242, 22.501], [7.797, 3.981, 17.543], [3.94, 4.416, 18.408], [1.803, 2.74, 22.498], [6.06, 9.349, 13.338], [0.108, 2.951, 18.779], [9.533, 8.123, 18.282], [5.413, 6.191, 18.859], [2.369, 4.342, 16.97], [3.866, 6.807, 14.048], [0.276, 6.201, 18.823], [4.21, 4.493, 20.488], [7.465, 10.213, 14.736], [9.459, 4.498, 20.486], [2.956, 7.991, 22.073], [7.993, 8.873, 17.365], [5.011, 1.015, 16.897], [9.463, 7.99, 20.488], [2.982, 9.84, 18.748], [2.952, 0.991, 22.07], [6.731, 0.993, 20.684], [1.573, 6.33, 17.185], [0.37, 9.74, 20.968], [5.62, 6.242, 20.972], [4.146, 7.963, 18.36], [6.662, 6.074, 17.21], [9.456, 0.997, 20.485], [1.485, 4.493, 20.683], [9.496, 9.744, 22.436], [9.494, 2.745, 22.437], [0.131, 6.169, 14.215], [9.498, 6.242, 22.443], [5.59, 7.79, 16.857], [5.819, 4.884, 13.786], [6.186, 3.023, 13.216], [9.388, 4.647, 18.476], [6.735, 4.494, 20.682], [8.223, 6.348, 18.413], [10.373, 4.845, 16.602], [5.387, 9.851, 18.686], [4.206, 0.992, 20.487], [7.057, 6.242, 22.5], [4.247, 9.743, 22.445], [10.291, 1.871, 16.23], [6.514, 9.86, 16.547], [8.202, 0.993, 22.069], [7.938, 6.02, 15.531], [4.247, 6.24, 22.441], [8.206, 7.991, 22.072], [1.49, 7.992, 20.682], [2.952, 4.49, 22.072], [7.054, 2.744, 22.499], [6.737, 7.991, 20.683], [5.616, 2.743, 20.971], [7.056, 9.741, 22.498], [1.31, 2.575, 17.222], [6.433, 7.486, 13.69], [5.618, 9.741, 20.972], [7.737, 1.088, 16.988], [-0.013, 9.73, 18.852], [0.367, 2.743, 20.968], [5.292, 6.379, 11.737], [8.204, 4.493, 22.071], [1.481, 0.992, 20.681], [8.744, 1.425, 14.971], [0.369, 6.243, 20.972], [5.368, 2.666, 18.835], [6.425, 2.643, 17.046], [4.212, 7.998, 20.49], [4.244, 2.742, 22.44], [2.548, 0.996, 16.924], [2.948, 6.22, 18.667], [2.738, 8.275, 13.339], [9.46, 5.196, 15.018], [5.299, 4.503, 16.889], [9.265, 3.54, 14.399], [4.999, 9.639, 14.988], [9.342, 0.764, 18.523], [3.841, 0.86, 18.397], [6.784, 2.549, 15.064], [4.184, 7.956, 15.462], [6.96, 5.599, 11.715], [2.91, 2.523, 18.766], [2.858, 7.875, 16.802], [1.444, 9.179, 16.276], [0.997, 9.356, 12.296], [3.517, 0.265, 15.321]]}, "run_times": ["melt and quench of 2 cells with the learned potential PET-MAD, 64 runs (161 atoms): 2,930 to 5,419 s each on 4 vCPUs (AMD EPYC, Intel Xeon).", "r²SCAN relaxation, 127 runs (161 atoms): 95 to 744 s each on 16 vCPUs (AMD EPYC, Intel Xeon).", "HSE06 single point, 4 runs (161 atoms): 447 to 603 s each on 16 vCPUs (AMD EPYC, Intel Xeon)."]}